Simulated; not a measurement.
{"formula": "Sr4TiOsO8", "space_group": "Cmmm", "property": "band gap", "method": {"name": "HSE06, without phonons or spin–orbit coupling", "program": "dft", "known_error": "In our one test on a magnet of a 4d or 5d metal HSE06's gap was about 2 eV wider than the measured one, and in 44 magnetic insulators of 3d metals it missed by 0.7 eV on average."}, "notes": ["The least direct gap is taken within one spin.", "HSE06's band edges were sought on its k-mesh, at points where the ground state's bands lie at or near their edges, and where its own levels pointed to a narrower gap. So a place that symmetry doesn't fix is usually taken from those bands, and is only rough.", "HSE06 with spin–orbit coupling isn't set up here for magnets.", "Spin–orbit coupling, which is left out, may change this gap.", "Coordinates of k are in the reciprocal axes of the conventional cell.", "The remaining notes are on the crystal's structure and ground state.", "Without a U, r²SCAN can turn an insulating oxide or halide with moments into a metal.", "The magnetic orders were compared without spin–orbit coupling, which is strong on Os, and can change which is lowest.", "r²SCAN can give a metal moments that are too large, or that the real one lacks, and can choose the wrong order."], "caution": "Some of these results are doubtful; see the notes after them.", "values": {"band_gap_eV": 0.76, "gap_type": "indirect", "valence_top_at": "zone-boundary point k = (0.5, 0.5, 0.5)", "conduction_bottom_at": "Γ", "least_direct_gap_eV": 1.08, "least_direct_gap_at": "near k = (0.47, 0, 0.5)", "band_gap_with_spin_orbit_eV": null}, "structure": {"cell": {"a": 5.542, "b": 12.521, "c": 5.556}, "sites": [["Sr", "4i", 0, 0.3554, 0], ["Sr", "4j", 0, 0.1435, 0.5], ["Ti", "2a", 0, 0, 0], ["Os", "2c", 0.5, 0, 0.5], ["O", "4i", 0, 0.1597, 0], ["O", "4j", 0, 0.3401, 0.5], ["O", "8o", 0.247, 0, 0.247]], "relaxed_in": "r²SCAN", "starting_structure": "a calculated one, made by putting other elements into a structure from the Materials Project or the Crystallography Open Database and relaxing it with the learned potential PET-OMat"}, "ground_state": {"method": "r²SCAN", "program": "dft", "energy_above_hull_meV_per_atom": 18, "band_gap_eV": 0.0, "band_gap_with_spin_orbit_eV": 0.0, "magnetic_order": "ferromagnetic"}, "notes_on_the_results": {"notes": ["Both edges belong to the minority spin.", "HSE06 can hold up moments and open a false gap in a compound of a 4d or 5d metal that is really a metal, as many ruthenates and molybdates are.", "The structure was relaxed as a metal's, since r²SCAN leaves it no gap.", "The remaining notes are on the crystal's structure and ground state.", "The ground state's Fermi level lies about 0.4 eV below a gap of about 0.8 eV, with 2 holes between them for every 14 atoms.", "Spin–orbit coupling takes the ground state's density of states at the Fermi level from 0.23 to 0.14 per eV per atom.", "By the formula's charges, its Os has four 5d electrons, and in an octahedron spin–orbit coupling usually leaves such an ion with no moment (J = 0). So the real crystal may well have no moments on Os, and no order of them. In our tests K₂OsBr₆ and Ba₂YIrO₆ kept their moments even with the coupling, though both are really non-magnetic (Warzanowski et al., doi:10.1103/PhysRevB.108.125120, 2023; and Hammerath et al., arXiv:1707.06027, 2017)."]}, "run_times": {"this_property": ["HSE06 single point with band energies, 2 runs (14 atoms, 90 k-points, bands at 10 k-points, spin-polarised): 62 to 77 s each on 16 vCPUs (Intel Xeon).", "PBEsol+U single point, 2 runs (14 atoms, 3×3×3 k-mesh, spin-polarised): 7 to 14 s each on 4 vCPUs (Intel Xeon).", "PBEsol+U search for the lowest filling of the orbitals (14 atoms, 3×3×3 k-mesh, spin-polarised, light settings): 22 s on 4 vCPUs (AMD EPYC 9R45).", "Together these used 40 vCPU-minutes."]}}